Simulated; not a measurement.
{"formula": "TiTaO4", "space_group": "I4_1md", "property": "relaxed structure and formation energy", "method": {"name": "r²SCAN+U (U = 1.4 eV on Ti)", "program": "dft", "known_error": "On oxides and halides with a U in our tests, it missed measured formation enthalpies by 0.03 eV per atom and volumes by 1% on average. Its competing phases and elements may have used any of our builds. Put on one zero, their energies agreed within 0.13 meV per atom in nine of ten, but about one magnetic run in fifty ended in another state."}, "notes": ["A learned potential took the relaxation's first steps, and DFT finished it. No distortion of lower symmetry was looked for, except any that an order of spins or orbitals brings, so the crystal may be unstable against one.", "The values with spin–orbit coupling rest on a further run, with no atom moved and the spins started along c. All the others leave it out.", "The energies of the metals with a U, and of O₂, F₂ and Cl₂, each have a shift that is fitted to measured formation enthalpies.", "A label such as O1 counts that element's sites, in the structure's order.", "The formation energy is relative to Ti's fitted energy, bcc Ta and O₂'s fitted energy.", "The relaxed crystal is itself among the listed phases, one from the Materials Project.", "Its gap is called direct or indirect in the zone of the magnetic cell, which is twice as large as the crystal's primitive cell and folds its bands.", "In our tests on six oxides and oxyhalides of Ti or V with one d electron, the gap in r²SCAN with a U was 0.1 to 0.7 eV too narrow in three, but about 0.8 too wide in the three whose measured gaps are only 0.1 to 0.2 eV.", "r²SCAN+U can choose the wrong magnetic order, or give one to a crystal that really has none.", "A U can give moments to a compound with one d electron that really has none, as it does the metal SrVO₃, and VO₂, whose ions really pair."], "caution": "Some of these results are doubtful; see the notes after them.", "values": {"formation_energy_eV_per_atom": -3.238, "energy_above_hull_meV_per_atom": 0, "band_gap_eV": 1.26, "gap_is_direct": false, "least_direct_gap_eV": 1.27, "density_g_per_cm3": 7.09, "volume_Å3_per_atom": 11.43, "magnetic_order": "antiferromagnetic", "kind_of_order_is_decided_in_this_method": true, "net_moment_μB_per_formula_unit": 0.0, "formation_energy_with_spin_orbit_eV_per_atom": -3.236, "band_gap_with_spin_orbit_eV": 1.22, "dimensions_of_bonding": 3, "is_polar": true, "nearest_neighbours_Å": {"Ta–O": 1.94, "Ti–O": 1.99}, "neighbours": {"Ti": "6 O (2 at 1.99, 2 at 2.09 and 2 at 2.11 Å) [TiO₆ octahedron, angles 78 to 102°]", "Ta": "6 O (2 at 1.94, 2 at 2.01 and 2 at 2.03 Å) [TaO₆ octahedron, angles 81 to 96°]", "O1": "2 Ta at 2.01 and 2.03 Å and 1 Ti at 2.09 Å", "O2": "1 Ta at 1.94 Å and 2 Ti at 1.99 and 2.11 Å"}, "shortest_distances_of_other_pairs_Å": {"Ti–Ta": 3.03, "Ti–Ti": 3.67, "Ta–Ta": 3.67}, "lowest_mixture_of_other_formulas": [{"formula": "Ti2TaO6", "space_group": "P4_2nm", "share_of_atoms": 0.692, "formation_energy_eV_per_atom": -3.257, "structure_is_by_analogy": true}, {"formula": "Ta2O5", "space_group": "C2/c", "share_of_atoms": 0.179, "formation_energy_eV_per_atom": -3.196, "structure_is_by_analogy": true}, {"formula": "TiTa3O6", "space_group": "R-3", "share_of_atoms": 0.128, "formation_energy_eV_per_atom": -2.837, "structure_is_by_analogy": true}], "energy_above_that_mixture_meV_per_atom": -46}, "structure": {"cell": {"a": 6.654, "c": 6.193}, "sites": [["Ti", "4a", 0, 0, 0], ["Ta", "4a", 0, 0, 0.4888], ["O", "8b", 0, 0.198, 0.7374], ["O", "8b", 0, 0.2017, 0.2633]], "relaxed_in": "r²SCAN+U (U = 1.4 eV on Ti)", "before_relaxation": {"source": "a calculated one from the Materials Project", "space_group": "I4_1md", "cell": {"a": 6.676, "c": 6.125}, "sites": [["Ti", "4a", 0, 0, 0], ["Ta", "4a", 0, 0, 0.488], ["O", "8b", 0, 0.1989, 0.7388], ["O", "8b", 0, 0.2038, 0.2603]]}}, "notes_on_the_results": {"notes": ["The hull is built from a list of measured and predicted phases of these elements, in the same method. Most of those were relaxed by a learned potential and then loosely by DFT, which in a few left the potential's cell as it was. Where a further search of such a phase's structure and magnetic order ended lower and lowers the hull, that result counts.", "Through its 6 O, Ti shares edges with 2 Ta, and corners with 4 Ti (Ti–O–Ti 127°) and 4 Ta. Through its 6 O, Ta shares edges with 2 Ti, and corners with 4 Ti and 4 Ta (Ta–O–Ta 131°).", "Another structure of this formula, one built by analogy with a form of FeTaO₄, in space group Cmm2, lies 9 meV per atom above the crystal.", "Occupations of the d shells' natural orbitals, out of 1 for each spin, with U = 1.4 eV on Ti: Ti, majority 0.95, 0.25, 0.19, 0.11, 0.10 and minority 0.22, 0.19, 0.10, 0.09, 0.06.", "The electrons with a U may settle in several states, and this is the lowest that a search found in this cell."]}, "run_times": {"relaxation_and_ground_state": ["The learned potential PET-MAD, first guess at the structure, which DFT may not use (12 atoms): 13 s on 4 vCPUs (AMD EPYC).", "r²SCAN+U single point, 12 runs: from 6 s (12 atoms, 4×4×4 k-mesh, light settings) to 23 s (24 atoms, 32 k-points, spin-polarised, light settings) on 4 vCPUs (AMD EPYC), summing to 3.0 min.", "r²SCAN+U single point (24 atoms, 128 k-points, spin-polarised): 19 s on 16 vCPUs (AMD EPYC).", "r²SCAN+U search for the lowest filling of the orbitals, 2 runs (spin-polarised, light settings): 10 s (24 atoms, 16 k-points) and 43 s (12 atoms, 3×3×3 k-mesh) on 4 vCPUs (AMD EPYC).", "r²SCAN+U relaxation (12 atoms, 144 k-points, spin-polarised, 6 steps): 14 s on 16 vCPUs (AMD EPYC).", "r²SCAN+U single point with band energies, 3 runs (24 atoms, spin-polarised): from 15 s (30 k-points, bands at 13 k-points) to 45 s (128 k-points, bands at 88 k-points) on 16 vCPUs (AMD EPYC), summing to 92 s.", "r²SCAN+U+SOC single point with band energies (24 atoms, 30 k-points, bands at 13 k-points): 1.8 min on 16 vCPUs (Intel Xeon).", "Together these used 79 vCPU-minutes."]}}